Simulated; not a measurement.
{"formula": "InAsSe3", "space_group": "C2/m", "property": "point defect", "of": {"defect": "Sn on As's site"}, "method": {"name": "DD-RSH-CAM supercell at one k-point, with the atoms held where r²SCAN+rVV10 left them after a search in PBEsol, and corrected for its size", "program": "VASP 6.6.1, with our DFT code for the band gap and the permittivities, and pydefect 0.10.1 for the correction", "known_error": "Seventeen donors' levels were 0.19 eV from measured ones on average, but the six deeper than 0.1 eV were 0.4 off and the worst 1.7."}, "notes": ["Charges from +1 to −1 were calculated, in a supercell of 50 atoms whose images lie 10.6 Å apart. There, at one mean-value k-point, away from Γ, VASP relaxed nine defect structures with PBEsol, and then, with r²SCAN+rVV10, the best at each charge that the defect held. A relaxation stops, often at its first step in the second functional, once it is predicted to gain under 4 meV more in the first or 8 meV in the second, and that gain is counted. One that runs out of steps may have up to 50 meV left. The size correction (after Kumagai and Oba) uses a static permittivity of 5.8 to 12.4 by axis, from our DFT code's perturbation theory with r²SCAN. That functional gives this crystal a direct gap of only 0.45 eV, so the permittivity is a rough one, from a coarse k-mesh that avoids the points of high symmetry.", "Only the nearest neighbours are listed, so longer bonds may be left out."], "caution": "Some of these results are doubtful; see the notes after them.", "values": {"host_band_gap_eV": 1.2, "stable_charges": [1, -1], "further_charges_may_be_stable": true, "transition_levels": [{"charges": "+1/-1", "above_valence_band_eV": 0.78, "below_conduction_band_eV": 0.43}]}, "structure": {"cell": {"a": 16.908, "b": 3.679, "c": 10.614, "beta": 117.26}, "sites": [["In", "4i", 0.1568, 0, 0.3894], ["As", "4i", 0.441, 0, 0.2337], ["Se", "4i", 0.1451, 0, 0.9233], ["Se", "4i", 0.3182, 0, 0.4097], ["Se", "4i", 0.4313, 0, 0.8148]], "relaxed_in": "r²SCAN+rVV10", "starting_structure": "a calculated one from the Alexandria database"}, "ground_state": {"method": "r²SCAN+rVV10", "program": "our DFT code", "energy_above_hull_meV_per_atom": 102, "magnetic_order": "none"}, "notes_on_the_results": {"notes": ["Those differ slightly, which adds to the error of any difference between the runs, and can by itself fail a check.", "VASP then ran DD-RSH-CAM on three of the defect's structures and on the perfect cell, with the atoms held. Those are the states that were stable in r²SCAN or might become so, and the hybrid hasn't tested any other charge. The valence-band top is the perfect cell's highest level, moved by r²SCAN's step from its k-point to the true top, and the gap of 1.2 eV is DD-RSH-CAM's by our DFT code. DD-RSH-CAM's share of exact exchange falls from 100% at short range to 14% at long range, which is the inverse of the crystal's electronic permittivity, and is half way between at 0.4 Å.", "As the Fermi level rises through the gap, the defect's charge goes from +1 to −1. (+1/−1) lies 0.78 eV above the valence-band top and 0.43 eV below the conduction-band bottom. It takes more than one electron at once, but there the charge 0 lies 0.07 eV higher, so near that a negative U isn't shown.", "Counting from the valence-band top, the study from r²SCAN+rVV10's energies, in HSE06's gap of 0.9 eV, has (+1/−1) at 0.41 eV. That puts (+1/−1) 0.47 eV below HSE06's conduction-band bottom.", "At a charge of −1, it has 4 Se at 2.73 to 3.26 Å, where As had 4 Se at 2.44 to 3.37 Å, and lies 0.3 Å off the site. At a charge of +1, it has 4 Se at 2.57 to 2.60 Å, where As had 3 Se at 2.45 Å, and lies 0.9 Å off the site, and one Se atom has moved 0.9 Å towards the defect's site.", "The remaining notes are on the crystal's structure and ground state.", "In r²SCAN+rVV10, a gap as narrow as this crystal's is often half the real one, or less."]}, "run_times": {"this_property": ["Our DFT code, r²SCAN DFPT permittivity and Born charges with their ground state (10 atoms, 144 k-points, further k-points of its own for the field's response): 2.6 min on 16 vCPUs (Intel Xeon).", "Our DFT code, RPA@r²SCAN dielectric matrix at one q-point with its ground state (10 atoms, 3 k-points, 1,224 empty bands, 150 eV screening cutoff): 41 s on 16 vCPUs (Intel Xeon).", "Our DFT code, DD-RSH-CAM single point (10 atoms, 81 k-points): 4.4 min on 16 vCPUs (Intel Xeon).", "Our DFT code, DD-RSH-CAM's screened stand-in single point with band energies (10 atoms, 81 k-points, bands at 8 k-points): 3.6 min on 16 vCPUs (AMD EPYC).", "Our DFT code, r²SCAN single point, 2 runs (10 atoms): 11 s (36 k-points) and 21 s (144 k-points) on 4 vCPUs (AMD EPYC).", "Our DFT code, r²SCAN single point with band energies, 2 runs (10 atoms, 81 k-points): 9 s (bands at 52 k-points) and 15 s (bands at 132 k-points) on 16 vCPUs (AMD EPYC).", "Our DFT code, r²SCAN single point with band energies, 3 runs (10 atoms, 81 k-points, bands at 10 k-points): 13 to 17 s each on 4 vCPUs (AMD EPYC), summing to 44 s.", "Our DFT code, HSE06 single point with band energies (10 atoms, 81 k-points, bands at 8 k-points): 4.2 min on 16 vCPUs (AMD EPYC).", "Our DFT code, r²SCAN single point with band energies (10 atoms, 81 k-points, bands at 4 k-points): 19 s on 4 vCPUs (Intel Xeon).", "Our DFT code, r²SCAN DFPT permittivity and Born charges with their ground state (10 atoms, 36 k-points): 2.7 min on 16 vCPUs (AMD EPYC).", "Our DFT code, r²SCAN DFPT Γ-point phonons with their ground state (10 atoms, 36 k-points): 16 min on 16 vCPUs (Intel Xeon).", "pydefect, finite-size charge corrections, 11 runs: 3 s each on 4 vCPUs (AMD EPYC), summing to 33 s.", "Its runs, timed or not, include those on the perfect crystal, and the semilocal search for the defect's structures."]}}